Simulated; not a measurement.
{"formula": "TmOI", "space_group": "P4/nmm", "property": "point defect", "of": {"defect": "N on O's site"}, "method": {"name": "DD-RSH-CAM supercell at one k-point, with the atoms held where r²SCAN+rVV10 left them after a search in PBEsol, and corrected for its size", "program": "VASP 6.6.1, with our DFT code for the band gap and the permittivities, and pydefect 0.10.1 for the correction", "known_error": "Four deep acceptors' levels were 0.4 to 1.2 eV deeper than measured."}, "notes": ["Charges from +1 to −1 were calculated, in a supercell of 48 atoms whose images lie 10.9 Å apart. There, at one mean-value k-point, away from Γ, VASP relaxed eight defect structures with PBEsol, and then, with r²SCAN+rVV10, the best at each charge that the defect held. A relaxation stops, often at its first step in the second functional, once it is predicted to gain under 4 meV more in the first or 8 meV in the second, and that gain is counted. One that runs out of steps may have up to 50 meV left. The size correction (after Kumagai and Oba) uses a static permittivity of 5.8 to 15.6 by axis.", "VASP then ran DD-RSH-CAM on four of the defect's structures and on the perfect cell, with the atoms held. Those are the states that were stable in r²SCAN or might become so, and the hybrid hasn't tested any other charge. The valence-band top is the perfect cell's highest level, moved by r²SCAN's step from its k-point to the true top, and the gap of 5.0 eV is DD-RSH-CAM's by our DFT code. These values leave out spin–orbit coupling, which narrows the ground state's gap by 0.22 eV. The 4f electrons of Tm are held in the core, so any band edge, level or trapping that they would bring is left out. DD-RSH-CAM's share of exact exchange falls from 100% at short range to 22% at long range, which is the inverse of the crystal's electronic permittivity, and is half way between at 0.4 Å.", "Only the nearest neighbours are listed, so longer bonds may be left out.", "The remaining notes are on the crystal's structure and ground state.", "Tm is calculated as trivalent, with its 4f electrons held in the core, so their moment and levels are left out. Its PAW file is pslibrary's, regenerated with an added f projector that was set by agreement with VASP.", "Tm's empty 4f level may really lie below the conduction band, and narrow the gap.", "The gap in r²SCAN+rVV10 is usually too narrow, unless a real 4f level lies inside it.", "With spin–orbit coupling a gap in r²SCAN+rVV10 is usually too narrow, so it needn't be nearer the real one than the gap without.", "The ground state's values with spin–orbit coupling are our DFT code's without it, plus the changes that VASP finds in r²SCAN, since our DFT code can't add it with our PAW files that hold 4f electrons in the core."], "caution": "Some of these results are doubtful; see the notes after them.", "structure": {"origin_choice": 2, "cell": {"a": 3.85, "c": 9.156}, "sites": [["Tm", "2c", 0.25, 0.25, 0.1155], ["O", "2a", 0.75, 0.25, 0], ["I", "2c", 0.25, 0.25, 0.6786]], "relaxed_in": "r²SCAN+rVV10", "starting_structure": "a measured one from the Crystallography Open Database"}, "values": {"host_band_gap_eV": 4.98, "stable_charges": [1, 0, -1], "further_charges_may_be_stable": true, "transition_levels": [{"charges": "+1/0", "above_valence_band_eV": 0.68, "below_conduction_band_eV": 4.3}, {"charges": "0/-1", "above_valence_band_eV": 0.96, "below_conduction_band_eV": 4.02}]}, "ground_state": {"method": "r²SCAN+rVV10", "program": "our DFT code", "energy_above_hull_meV_per_atom": 0, "magnetic_order_without_4f_moments": "none"}, "notes_on_the_results": {"notes": ["As the Fermi level rises through the gap, the defect's charge goes from +1 to 0, then −1. (+1/0) lies 0.68 eV above the valence-band top and 4.30 eV below the conduction-band bottom. (0/−1) lies 0.96 eV above the valence-band top and 4.02 eV below the conduction-band bottom.", "Counting from the valence-band top, the study from r²SCAN+rVV10's energies, in HSE06's gap of 4.3 eV, has (0/−1) at 0.82 eV. That puts (0/−1) 3.45 eV below HSE06's conduction-band bottom. That study's energy at a charge of 0 isn't plain r²SCAN's, whose self-interaction tends to spread a carrier. The trapped hole's energy is taken from its orbital, as calculated in the same structure without that carrier.", "At a charge of −1, it has 4 Tm at 2.15 Å, where O had 4 Tm at 2.20 Å. At a charge of 0, with one unpaired electron and 61% of the atoms' spin on one N, it has 4 Tm at 2.23 Å and 2 O at 2.68 Å, where O had 4 Tm at 2.20 Å and 2 O at 2.72 Å. At a charge of +1, it has 1 I at 2.14 Å and 3 Tm at 2.25 to 2.33 Å, where O had 4 Tm at 2.20 Å (of which 1 Tm is now 2.86 Å away), and lies 0.8 Å off the site.", "With self-interaction taken out, the study in r²SCAN traps a hole 0.82 eV from the valence-band top, at a charge of 0. Methods can differ by half an eV or more on such a carrier, even on one structure.", "No starting structure put a second hole into the first one's distortion, so a state with two may lie lower than any here, which would deepen its level or add one.", "In the study in r²SCAN, the last hole at a charge of +1 is bound hardly more deeply, if at all, than one that traps itself in the perfect crystal, which gains perhaps 0.25 eV with its self-interaction avoided. So it may belong or pass to the host, and that charge may not be stable. In our tests on nine oxides of Zn, Cd or main-group metals, DD-RSH-CAM's gap was always wider than the measured one, by 0.7 eV on average. So this gap may be too wide, and levels may lie nearer one edge or both than is given.", "The remaining notes are on the crystal's structure and ground state.", "Learned potentials relaxed some other structures of this formula and put them higher, and DFT didn't calculate them, so one may still be lower.", "The ground state's band edges weren't searched for again with spin–orbit coupling, so its gap with that may be too wide."]}, "run_times": {"this_property": ["Our DFT code, r²SCAN DFPT permittivity and Born charges with their ground state (6 atoms, 72 k-points, 480-point k-mesh for the field's response in a reduced basis, 1,536-point k-mesh for the sum of the electric susceptibility): 4.3 min on 4 vCPUs (AMD EPYC).", "Our DFT code, RPA@r²SCAN dielectric matrix at one q-point with its ground state (6 atoms, 4 k-points, 1,218 empty bands, 150 eV screening cutoff): 18 s on 16 vCPUs (Intel Xeon).", "Our DFT code, DD-RSH-CAM single point (6 atoms, 36 k-points): 13 s on 16 vCPUs (Intel Xeon).", "Our DFT code, DD-RSH-CAM's screened stand-in single point with band energies (6 atoms, 36 k-points, bands at 1 k-point): 17 s on 16 vCPUs (Intel Xeon).", "Our DFT code, r²SCAN single point, 2 runs (6 atoms): 8 s (294 k-points) and 10 s (72 k-points) on 4 vCPUs (Intel Xeon).", "Our DFT code, r²SCAN single point with band energies, 3 runs (6 atoms): from 6 s (72 k-points, bands at 13 k-points) to 8 s (72 k-points, bands at 65 k-points) on 4 vCPUs (Intel Xeon), summing to 20 s.", "Our DFT code, HSE06 single point with band energies (6 atoms, 36 k-points, bands at 1 k-point): 10 s on 16 vCPUs (AMD EPYC).", "Our DFT code, r²SCAN DFPT Γ-point phonons, permittivity and Born charges with their ground state (6 atoms, 72 k-points, 480-point k-mesh for the field's response in a reduced basis, 1,536-point k-mesh for the sum of the electric susceptibility): 11 min on 4 vCPUs (Intel Xeon).", "pydefect, finite-size charge corrections, 13 runs: 1 to 3 s each on 4 vCPUs, summing to 24 s.", "Its runs, timed or not, include those on the perfect crystal, and the semilocal search for the defect's structures."]}}